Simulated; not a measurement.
{"formula": "InV6Se8", "space_group": "P-1", "property": "Bader charges", "method": {"name": "r²SCAN, with Bader's analysis of the density", "program": "our DFT code", "known_error": "In our tests on over 100 crystals, our DFT code's and VASP's mean charges of an element differed by 0.01 e in the median, and by about 0.3 e at most, in perchlorates, where our DFT code's match a calculation with all the electrons."}, "notes": ["Sites are numbered by element in the order of the structure's list, and are given only where an element's atoms differ by 0.05 e or more.", "A Bader charge is not an oxidation state: in a salt it's usually smaller, and in an alloy it also counts how the atoms share the space.", "Our own script averages the atoms' charges, and gives any maximum of the density on a bond between two like atoms of a non-metal or metalloid to those atoms.", "The remaining notes are on the crystal's structure and ground state.", "A non-collinear magnetic order, of which none was calculated, may be lower.", "r²SCAN can choose the wrong magnetic order, or give one to a crystal that really has none."], "caution": "The crystal's structure or ground state is in some doubt; see the notes after the results.", "structure": {"cell": {"a": 3.666, "b": 9.735, "c": 9.784, "alpha": 119.62, "beta": 90.22, "gamma": 90.6}, "sites": [["In", "1a", 0, 0, 0], ["V", "2i", 0.2392, 0.49, 0.3609], ["V", "2i", 0.243, 0.6373, 0.124], ["V", "2i", 0.2586, 0.8734, 0.5162], ["Se", "2i", 0.2468, 0.9518, 0.3018], ["Se", "2i", 0.2515, 0.3472, 0.0471], ["Se", "2i", 0.2536, 0.3317, 0.6671], ["Se", "2i", 0.2563, 0.6968, 0.6523]], "relaxed_in": "r²SCAN", "starting_structure": "a calculated one, made by putting other elements into a structure from the Materials Project or the Crystallography Open Database and relaxing it with the learned potential PET-OMat"}, "values": {"mean_charges_e": {"In": 0.69, "V": 1.3, "Se": -1.06}, "charges_of_unlike_sites_e": {"Se1": -1.04, "Se2": -1.04, "Se3": -1.13, "Se4": -1.04}, "mean_basin_volumes_Å3": {"In": 29.3, "V": 10.9, "Se": 26.1}}, "ground_state": {"method": "r²SCAN", "program": "our DFT code", "energy_above_hull_meV_per_atom": 53, "magnetic_order": "antiferromagnetic"}, "notes_on_the_results": {"notes": ["The remaining notes are on the crystal's structure and ground state.", "The crystal's relaxation began in space group P-6 with 15 atoms in the primitive cell, and didn't keep that symmetry.", "Calculated moments can open a gap as narrow as this crystal's in one that is really a metal, as r²SCAN's do in TaSe₂, though a real gap may also be wider."]}, "run_times": {"this_property": ["Our DFT code, r²SCAN single point with Bader charges (30 atoms, 72 k-points, spin-polarised): 2.5 min on 16 vCPUs (AMD EPYC)."]}}